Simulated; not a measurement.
{"formula": "Pd4AuTe8", "space_group": "R-3m", "property": "optical response and colour of a metal", "method": {"name": "r²SCAN+rVV10", "program": "dft", "known_error": "In our tests on 21 metals, its reflectance near 633 nm missed the measured one by 4 percentage points in the median, but by 19 to 28 in copper, TiN and AuAl₂, and in an earlier test by 38 in VN."}, "notes": ["The spectrum is that of independent particles, without local fields or spin–orbit coupling. The free electrons' damping isn't calculated, but taken as 0.1 eV. The transitions between bands are smeared by 0.1 eV, and their lifetimes, which would smooth peaks and dips, are left out.", "A reflectance is a flat surface's at normal incidence, and the colour is that of its mirror reflection in daylight. They and ε are means over polarisations. The film is free-standing and has that mean ε, and the sunlight is AM1.5G. The sphere is far smaller than the wavelength, and a value for a range is a mean over photon energy.", "The lowest plasmon is taken as the first energy at which ε₁ rises through zero with an ε₂ under 2, or under 5 if that zero is sharp. The strongest peak of energy loss can lie far higher. Over 8 eV ε₁ often grazes zero, so the plasmon can be many eV wide, and another zero could have counted. Its energy hasn't been tested against measurement."], "values": {"unscreened_plasma_energy_of_free_electrons_eV": 3.65, "polarisation_of_plasmon_and_onset": "none, as they are those of the mean ε", "lowest_plasmon_eV": 16.72, "interband_onset_eV": null, "reflectance_percent": {"450 nm": 56, "550 nm": 60, "633 nm": 62, "650 nm": 64}, "permittivity_at_633_nm": {"ε1": -8.5, "ε2": 16}, "interband_ε2": {"0.5 eV": 53, "0.75 eV": 46, "1 eV": 38, "1.25 eV": 38, "1.5 eV": 27, "2 eV": 15, "3 eV": 7.8, "5 eV": 4.3}, "plasmonic_quality_−ε1/ε2_at_633_nm": 0.53, "colour_CIELAB": {"L*": 82, "a*": 0, "b*": 3, "C*": 3}, "sunlight_absorbed_by_an_opaque_piece_percent": 37, "daylight_through_a_10_nm_film_percent": 29, "width_of_hyperbolic_range_eV": 0.0, "absorption_of_a_small_sphere_in_water_um2_per_um3": {"400 to 700 nm": 23, "700 to 1350 nm": 4.6}, "mean_interband_ε2_from_800_to_2500_nm": 39}, "structure": {"cell": {"a": 7.968, "c": 18.821}, "sites": [["Pd", "3a", 0, 0, 0], ["Pd", "9e", 0.5, 0, 0], ["Au", "3b", 0, 0, 0.5], ["Te", "6c", 0, 0, 0.2577], ["Te", "18h", 0.1647, 0.8353, 0.5913]], "relaxed_in": "r²SCAN+rVV10", "starting_structure": "a calculated one from the Alexandria database"}, "ground_state": {"method": "r²SCAN+rVV10", "program": "dft", "energy_above_hull_meV_per_atom": 97, "magnetic_order": "none"}, "notes_on_the_results": {"notes": ["The free electrons' plasma energy is 3.65 eV (3.6 across c and 3.7 along c). The mean ε₁ first rises through zero at 4.55 eV, but with an ε₂ of 4.3 that is too damped to count as a plasmon. With such a loss a zero counts only if its width is under a fifth of its energy, and this one's width is 3.37 eV. The lowest zero that is sharp, or has little loss, is the plasmon at 16.72 eV.", "Up to 8 eV, the mean ε₂ of the transitions between bands has a local peak of 5.9 at 6.0 eV. It is already over 1 at 0.3 eV, the lowest energy that is looked at, so no onset is given. A clear window, in which it stays under 1 just above the plasmon, is looked for only where the plasmon lies under 5 eV.", "At 633 nm, depending on the polarisation, it reflects 65% across c and 56% along c, a contrast of 9 points.", "Between 0.5 and 5 eV, a small sphere of it in water absorbs with its most prominent peak at 4.28 eV, where its cross-section for each volume is 71 μm² per μm³ and ε is −0.83 + 4.1i for the polarisation that absorbs most. The sphere's plasmon needs ε₁ near −3.5 and a small ε₂.", "From 6.91 eV to 7.89 eV, ε₁ is negative for one polarisation and positive for another, and that is the widest of several such stretches. But to count as hyperbolic it has to be larger in size than ε₂ in both, and no such range is 0.05 eV wide. Within that stretch it comes nearest at 7.14 eV, where ε is −1.1 + 3.7i across c and 0.84 + 3.0i along c."]}, "run_times": {"this_property": ["r²SCAN+rVV10 single point with independent-particle optics (13 atoms, 6×6×6 k-mesh, 228 bands, k·p interpolation between the k-points): 52 s on 16 vCPUs (Intel Xeon)."]}}